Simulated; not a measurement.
{"material": "Al0.67Sc0.33N with La on 8.33% of the cation sites, as a (0001) film at 0% biaxial strain", "series": ["Wurtzites with 4 La on cation sites, in a cell of 48 formula units, as a film at 0% strain: the host changes", "Al0.67Sc0.33N with 4 X on cation sites, in a cell of 48 formula units, as a film at 0% strain: the element X changes", "Al0.67Sc0.33N with n La on cation sites, in a cell of 48 formula units, as a film at 0% strain: the number n changes", "Al0.67Sc0.33N with 4 La on cation sites, in a cell of 48 formula units, as a film: the strain changes"], "method": "Plane-wave PAW DFT in our DFT code, with static nuclei, in a neutral periodic cell of 48 formula units, Al28Sc16La4N48. Structures were searched with the learned potential PET-MAD, which also proposed the steps, and relaxed on r²SCAN+rVV10's forces at the k-point (¼, ¼, ¼). Values in r²SCAN, PBEsol and LDA are each relaxed again in that functional, on its own lattice, and HSE06's are single points on the r²SCAN+rVV10 structures. Energies, gaps and charges are taken on four k-points that include Γ, after a search for lower electronic states, which also tries spin in the main method, and in the others if the gap is narrow. A gap is between the last filled and the first empty level there, a defect's included. The smooth cutoff is centred at 570 eV, or 510 eV in HSE06. The film is a bulk cell with no surfaces, whose plane is held at this strain from the same composition's stress-free wurtzite phase (positive is tensile). Its height is free. The cations are in one fixed quasi-random arrangement. Coordinations are Hoppe's effective ones, with their weighted bond lengths. The dopants' and vacancies' sites aren't searched again in the reversed state, so it can differ in energy. Uniform reversal is a climbing elastic band on which the columns of atoms along c are held in step. The atoms are otherwise free. A barrier is its top over the starting state. That top wasn't tested for a second unstable direction, so a lower way may lie beside it. The polarisation is half the charge that a reversal moves along c, by Berry phases. Those phases, and the images' and the reversed state's energies, are at (¼, ¼, ¼). The steepest slope is the field along c at which the band's own path would run downhill throughout. Nothing is relaxed in a field, so it only estimates the intrinsic coercive field. Real films switch by nuclei and moving walls, at lower fields. The free path holds no atoms, and its barrier depends on the cell's size. It was searched with PET-MAD, on which its way between the saddles rests. The other methods have only the saddle that is highest in the main one.", "known_errors": ["The checks against measurements give mean differences, for r²SCAN+rVV10 unless another method is named. Our marks were set beforehand. A value's is in brackets, and changes between compositions or stresses have to be within 50% of their size, with 80% going the right way.", "The polarisation, against the remanent one of AlScN, AlBN, AlYN, AlGdN, GaScN and ZnMgO films: 7% off on 15 values (mark 10%); the changes are 37% off; 6 of 6 go the right way. This met our marks.", "The steepest slope of a uniform reversal's energy against its polarisation, in stress-free cells, against alloy films' coercive fields: 4.0 times as large on 9 values (mark 50%). This missed our marks. In clamped AlScN it's 6 times. Films switch by nuclei and moving walls.", "That slope's relative changes, against those of coercive fields: the changes are 39% off; 12 of 14 go the right way. This met our marks.", "Barriers have no measured values. Other dopants weren't checked, nor the effects of vacancies.", "VASP's r²SCAN+rVV10 differs by 1% on 6 barriers (of 228 meV per formula unit on average).", "In undoped crystals, on 24 barriers (of 409 meV per formula unit on average), the differences from the RPA are 3% for r²SCAN+rVV10, 4% for r²SCAN, 8% for PBEsol, 4% for LDA and 2% for HSE06.", "The free path is searched twice, the second time harder, and the lower sound one is kept. ", "Our DFT code warns that the Berry phases' mesh is coarse, but 2×2×4 k-points changed 7 polarisations by 0.2% at most.", "Another quasi-random arrangement of the dopants changed 12 uniform barriers by 4% on average, and 19 meV per formula unit at most."], "starting_state": {"r²SCAN+rVV10": {"a_A": 3.329, "c_A": 5.099, "c_over_a": 1.531, "mean_u": 0.3964, "least_and_most_buckling_of_a_column_A": [0.2, 0.69], "volume_per_cation_site_A3": 24.47, "by_element": {"Al": {"coordination": 4.0, "bond_A": 1.918, "bader_charge_e": 2.48}, "Sc": {"coordination": 4.0, "bond_A": 2.095, "bader_charge_e": 1.88}, "La": {"coordination": 4.0, "bond_A": 2.339, "bader_charge_e": 1.79}, "N": {"coordination": 3.6, "bond_A": 1.971, "bader_charge_e": -2.22}}, "mean_stress_in_the_plane_GPa": 0.0}, "gap_eV": {"r²SCAN+rVV10": 2.98, "HSE06": 3.81}}, "uniform_reversal": {"by the layered hexagonal structure": {"motion": "Each buckled layer flattens, and buckles the other way.", "barrier_meV_per_formula_unit": {"r²SCAN+rVV10": 307.3, "r²SCAN": 312.2, "PBEsol": 263.5, "LDA": 267.4, "HSE06": 303.0}, "polarisation_uC_per_cm2": {"r²SCAN+rVV10": 104.4, "r²SCAN": 104.8, "PBEsol": 102.6, "LDA": 103.3}, "steepest_slope_as_a_field_there_and_back_MV_per_cm": {"r²SCAN+rVV10": [26.6, 27.0], "r²SCAN": [26.8, 27.4], "PBEsol": [23.3, 23.9], "LDA": [24.1, 24.7]}, "reversed_state's_energy_meV_per_formula_unit": {"r²SCAN+rVV10": 11.4, "r²SCAN": 10.6, "PBEsol": 10.7, "LDA": 12.2}, "r²SCAN+rVV10": {"anions'_mean_travel_against_the_cations_A": 1.065, "effective_charge_of_an_anion_over_that_travel_e": -2.99, "images": {"charge_switched_uC_per_cm2": [0.0, 4.5, 13.5, 29.6, 52.2, 78.4, 106.2, 132.6, 157.7, 179.5, 195.0, 203.8, 208.7], "energy_meV_per_formula_unit": [0.0, 10.2, 44.7, 107.9, 195.6, 274.9, 306.8, 277.9, 204.2, 119.7, 56.5, 21.7, 11.4], "largest_force_left_eV_per_A": 0.07}}, "top": {"r²SCAN+rVV10": {"a_A": 3.329, "c_A": 4.693, "c_over_a": 1.41, "mean_u": 0.5023, "least_and_most_buckling_of_a_column_A": [-0.03, 0.01], "volume_per_cation_site_A3": 22.53, "by_element": {"Al": {"coordination": 3.4, "bond_A": 1.861, "bader_charge_e": 2.5}, "Sc": {"coordination": 4.0, "bond_A": 2.047, "bader_charge_e": 1.85}, "La": {"coordination": 4.3, "bond_A": 2.279, "bader_charge_e": 1.73}, "N": {"coordination": 3.3, "bond_A": 1.919, "bader_charge_e": -2.22}}, "mean_stress_in_the_plane_GPa": -22.6}, "gap_eV": {"r²SCAN+rVV10": 1.51, "HSE06": 2.18}}}}, "lowest_free_path_found": {"search": "PET-MAD relaxed 10 paths, towards 1 reversed state. The one that was kept, by its r²SCAN+rVV10 top, began as the route by the layered hexagonal structure, taken by single columns. It has 20 high summits in PET-MAD, of which r²SCAN+rVV10 refined 1.", "barrier_meV_per_formula_unit": {"r²SCAN+rVV10": 60.3, "r²SCAN": 57.0, "PBEsol": 58.2, "LDA": 61.0, "HSE06": 56.1}, "r²SCAN+rVV10": {"barrier_eV_per_cell": 2.89, "barrier_over_the_lowest_uniform_one": 0.2, "columns_at_the_top": {"under a fifth of the way": 6, "on their way": 1, "over four fifths of the way": 17}}, "top": {"r²SCAN+rVV10": {"a_A": 3.329, "c_A": 5.185, "c_over_a": 1.557, "mean_u": 0.553, "least_and_most_buckling_of_a_column_A": [-0.73, 0.75], "volume_per_cation_site_A3": 24.89, "by_element": {"Al": {"coordination": 3.9, "bond_A": 1.912, "bader_charge_e": 2.48}, "Sc": {"coordination": 4.1, "bond_A": 2.102, "bader_charge_e": 1.88}, "La": {"coordination": 4.0, "bond_A": 2.341, "bader_charge_e": 1.8}, "N": {"coordination": 3.6, "bond_A": 1.969, "bader_charge_e": -2.23}}, "mean_stress_in_the_plane_GPa": 0.3}, "gap_eV": {"r²SCAN+rVV10": 2.77, "HSE06": 3.56}}}, "changes": {"from": "Al0.67Sc0.33N with La on 8.33% of the cation sites, stress-free", "the barrier to uniform reversal by the layered hexagonal structure, in meV per formula unit": {"r²SCAN+rVV10": 155.7, "r²SCAN": 152.8, "PBEsol": 149.6, "LDA": 156.1, "HSE06": 155.1, "methods_agree_on_the_sign": "yes"}, "the barrier on the lowest free path found, in meV per formula unit": {"r²SCAN+rVV10": 1.9, "r²SCAN": 1.9, "PBEsol": 2.7, "LDA": 3.0, "HSE06": 1.9, "methods_agree_on_the_sign": "too close to tell"}, "the polarisation that reverses by the layered hexagonal structure, in μC/cm²": {"r²SCAN+rVV10": 0.1, "r²SCAN": 0.1, "PBEsol": 0.1, "LDA": 0.0, "methods_agree_on_the_sign": "too close to tell"}}, "r²SCAN+rVV10_structure_at_the_top_by_the_layered_hexagonal_structure": {"cell_A": [[9.988, 0.0, 0.0], [0.0, 11.533, 0.0], [0.0, 0.0, 9.387]], "fractional_positions": {"Al": "0.0020 0.0070 0.9757; 0.1663 0.2409 0.9959; 0.0040 0.1529 0.2462; 0.9941 0.9973 0.4697; 0.1649 0.2408 0.4586; 0.9977 0.1422 0.7031; 0.1689 0.9296 0.2363; 0.9884 0.4971 0.4636; 0.9894 0.6792 0.7176; 0.1617 0.9201 0.7099; 0.3409 0.1679 0.2257; 0.5051 0.4106 0.2391; 0.5084 0.2477 0.4729; 0.3345 0.4978 0.9795; 0.4932 0.7565 0.9728; 0.4982 0.9258 0.2277; 0.5047 0.7589 0.4732; 0.5004 0.9193 0.7187; 0.8493 0.2272 0.9961; 0.6637 0.1637 0.2344; 0.6651 0.0007 0.4679; 0.8339 0.2351 0.4568; 0.6704 0.1515 0.7152; 0.8268 0.9372 0.2328; 0.6688 0.5051 0.4665; 0.8252 0.7602 0.4853; 0.6662 0.6849 0.7041; 0.8285 0.9274 0.7071", "Sc": "0.1730 0.4034 0.2305; 0.0079 0.4955 0.9911; 0.1686 0.7555 0.9600; 0.1645 0.7530 0.4825; 0.3235 0.0001 0.9763; 0.5066 0.2510 0.9769; 0.3367 0.0043 0.4712; 0.3383 0.1621 0.7245; 0.5032 0.4171 0.7056; 0.3423 0.6698 0.2242; 0.3357 0.4970 0.4679; 0.3425 0.6729 0.7195; 0.6626 0.0016 0.9776; 0.8309 0.3972 0.2314; 0.8307 0.7729 0.9526; 0.6598 0.6789 0.2369", "La": "0.1496 0.4028 0.7273; 0.9919 0.6855 0.2253; 0.8176 0.3953 0.7284; 0.6783 0.5101 0.9672", "N": "0.9994 0.9941 0.2394; 0.1694 0.2267 0.2370; 0.0018 0.1595 0.4633; 0.1485 0.4063 0.4645; 0.9972 0.9875 0.7074; 0.1530 0.2112 0.7200; 0.0111 0.1612 0.9882; 0.1832 0.4043 0.9955; 0.9994 0.4896 0.2285; 0.1894 0.7756 0.2242; 0.9801 0.6639 0.4865; 0.1569 0.9259 0.4733; 0.9785 0.5253 0.7255; 0.1560 0.7586 0.7179; 0.9942 0.6708 0.9583; 0.1495 0.9235 0.9738; 0.3352 0.0079 0.2299; 0.5035 0.2486 0.2274; 0.3395 0.1826 0.4769; 0.5159 0.4074 0.4730; 0.3322 0.9857 0.7210; 0.5245 0.2425 0.7264; 0.3277 0.1730 0.9769; 0.4865 0.4198 0.9772; 0.3475 0.4913 0.2410; 0.4968 0.7712 0.2351; 0.3464 0.6744 0.4752; 0.5111 0.9180 0.4711; 0.3362 0.5033 0.7109; 0.5120 0.7648 0.7111; 0.3455 0.6583 0.9720; 0.4894 0.9105 0.9771; 0.6590 0.0059 0.2261; 0.8362 0.2206 0.2453; 0.6645 0.1614 0.4656; 0.8308 0.4056 0.4651; 0.6607 0.9954 0.7216; 0.8370 0.2047 0.7106; 0.6832 0.1721 0.9854; 0.8610 0.3824 0.9992; 0.6601 0.4970 0.2421; 0.8083 0.7857 0.2252; 0.6673 0.6748 0.4687; 0.8277 0.9240 0.4758; 0.6519 0.5301 0.6945; 0.8278 0.7657 0.7132; 0.6559 0.6974 0.9711; 0.8436 0.9413 0.9695"}}, "run_times": ["one route's r²SCAN+rVV10 relaxations and elastic bands in our DFT code, with starts and steps from PET-MAD (96 atoms): 1,449 s on 8 vCPUs (Intel Xeon).", "a search for paths with PET-MAD, and its r²SCAN+rVV10 saddles in our DFT code, 2 runs (96 atoms): 2,465 to 4,255 s each on 16 vCPUs (AMD EPYC, Intel Xeon).", "r²SCAN+rVV10 single points in our DFT code, with a search for lower electronic states and Bader charges (96 atoms): 815 s on 8 vCPUs (Intel Xeon).", "the phases, bands and saddle relaxed again in r²SCAN, in our DFT code, with steps from PET-MAD (96 atoms): 417 s on 8 vCPUs (AMD EPYC).", "r²SCAN single points in our DFT code, with a search for lower electronic states (96 atoms): 596 s on 8 vCPUs (Intel Xeon).", "the phases, bands and saddle relaxed again in PBEsol, in our DFT code, with steps from PET-MAD (96 atoms): 553 s on 8 vCPUs (AMD EPYC).", "PBEsol single points in our DFT code, with a search for lower electronic states (96 atoms): 152 s on 8 vCPUs (Intel Xeon).", "the phases, bands and saddle relaxed again in LDA, in our DFT code, with steps from PET-MAD (96 atoms): 521 s on 8 vCPUs (AMD EPYC).", "LDA single points in our DFT code, with a search for lower electronic states (96 atoms): 107 s on 8 vCPUs (Intel Xeon).", "HSE06 single points in our DFT code, with a search for lower electronic states (96 atoms): 3,865 s on 16 vCPUs (Intel Xeon).", "r²SCAN+rVV10 single points in our DFT code, with a search for lower electronic states and Berry phases (96 atoms): 567 s on 8 vCPUs (Intel Xeon).", "r²SCAN single points in our DFT code, with a search for lower electronic states and Berry phases (96 atoms): 1,311 s on 8 vCPUs (Intel Xeon).", "PBEsol single points in our DFT code, with a search for lower electronic states and Berry phases (96 atoms): 493 s on 8 vCPUs (Intel Xeon).", "LDA single points in our DFT code, with a search for lower electronic states and Berry phases (96 atoms): 312 s on 8 vCPUs (Intel Xeon)."]}